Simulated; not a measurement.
{"material": "amorphous SiO₂/largely crystalline HfO₂ with an oxide layer of 50% In and 50% Nd", "family": "dipole layers between amorphous silica and largely crystalline hafnia", "design": {"dopant": "Nd", "codopant": "In", "share": 50}, "added_cations_1e14_per_cm2": {"In": 3.63, "Nd": 3.63}, "method": "Learned potentials made this structure. NEP89 quenched the two films, and PET-MAD relaxed them, and then, with every mass set to 25 u, melted the middle of the stack at 5000 K, held it at 3200 K for 4.5 ps, cooled it to 1400 K in 9 ps and then to 100 K, and relaxed it. r²SCAN in our DFT code at 500 eV (PAW, Γ point, dipole correction) then relaxed it for up to 12 steps, towards 0.12 eV/Å. Atoms tagged 0 stayed where the potentials put them, and those tagged 2 moved as one body. The undoped stacks' and crystalline oxides' values were calculated beforehand in our DFT code, with the same PAW files. A threshold shift is the vacuum step of a blank, which is the same stack with a layer of HfO₂, less this stack's. The learned potential is poor for open 4f shells, so it melted La in place of Nd, and only the DFT relaxation tells the two apart. There Nd is trivalent, with its 4f electrons held in the core, so their levels are left out of the gap.", "check_against_measurements": "This method missed its check: for six elements, differences between mean shifts were 0.32 V off, where 0.25 was allowed and predicting no change gives 0.44. That supports a large change's direction, and not its size. The other quantities are unchecked. No measured shift was compared for In. No measured shift was compared for Nd.", "limits": "There is no silicon channel, gate metal or fixed charge, and the layer was put at the interface by hand. The potentials have no explicit long-range electrostatics. PET-MAD's energies favour large dipoles more than r²SCAN's do, so it probably exaggerates differences between layers. The slab's free faces can set its gap. The melt's height is fixed by an assumed volume for each oxide, which the added thickness mostly repeats.", "note": "This is one small glass. Its step scatters from glass to glass by 0.6 to 1.2 V, depending on the layer, so only the mean of many is a prediction. A state's shares are as our DFT code divides it among the atoms, and another division would give other shares.", "caution": "Some of these results are doubtful; see the notes after them.", "zero_of_the_shifts": "The blank only adds HfO₂ to HfO₂, which should shift nothing, yet its vacuum step lies 0.26 ± 0.05 V from that of the stack with no layer, for an unknown cause. So the zero of these shifts is unsure by about that much, and those from the blank were mostly more negative than the measured ones.", "threshold_shift_of_all_cells_V": {"mean": -0.443, "standard_error": 0.072, "cells": 127, "mean_from_the_stack_with_no_layer": -0.181}, "r2SCAN": {"vacuum_step_hafnia_less_silica_eV": -2.269, "slab_gap_eV": 3.518, "highest_filled_state_shares": {"Si": 0.02, "O": 0.94, "Hf": 0.02, "Nd": 0.02, "In": 0.0}, "lowest_empty_state_shares": {"Si": 0.04, "O": 0.56, "Hf": 0.04, "Nd": 0.03, "In": 0.33}, "threshold_shift_V": 0.474, "largest_force_left_eV_per_angstrom": 0.115, "dopants": {"In": {"effective_coordination_number": 4.53, "oxygen_bond_angstrom": 2.118, "share_of_its_oxygens_on_Si": 0.3, "share_of_its_oxygens_on_Hf": 0.7}, "Nd": {"effective_coordination_number": 5.52, "oxygen_bond_angstrom": 2.392, "share_of_its_oxygens_on_Si": 0.32, "share_of_its_oxygens_on_Hf": 0.68}}, "Si_O_Si_bridges": 43, "oxygens_on_one_Si": 10, "O_O_bonds": 0}, "structure_from_the_learned_potentials": {"cell_angstrom": [10.5, 10.5, 29.0], "elements": "Si O O Si O O Si O O O O O O O O O O O Si Si O Si O O O O Si Si O O Si O O Si Si O Si O Si Si O O O O Si Si O O O O O O O Si Si O O O Si Si Si O O Si O O O Si O O O Si O O O O Hf O O O O Hf O O O O Hf O O O O O O Hf O Hf O O Hf O O O O Hf Hf Hf Hf Hf O Hf Hf Hf Hf O Hf Hf Hf O Hf O O O O Hf O Hf O O O O O O O O O O Hf O O Hf O Hf O O O O Nd O In Nd O O O In In O O Nd O O In O O Nd", "tags": "00100110100011011001000010011011101100100111100001101101110010010111010111121121111211222212122221221222112121112122112211122111221212221122211211111111111111111111", "positions_angstrom": [[9.808, 4.388, 5.975], [6.827, 3.411, 7.769], [7.999, 5.219, 11.676], [0.954, 9.727, 6.422], [6.502, 7.398, 5.427], [5.034, 6.896, 9.757], [2.998, 4.52, 9.161], [2.878, 5.903, 8.331], [8.279, 7.655, 9.76], [0.759, 0.532, 5.437], [5.803, 4.938, 5.979], [9.678, 7.114, 7.43], [5.446, 5.626, 12.212], [6.288, 0.971, 14.033], [9.866, 4.404, 7.59], [2.921, 8.273, 9.182], [1.005, 2.657, 14.036], [4.779, 7.23, 7.264], [6.358, 0.833, 6.411], [9.059, 0.489, 11.245], [8.28, 4.0, 5.581], [10.03, 7.358, 5.867], [0.396, 3.266, 5.482], [7.738, 0.859, 7.309], [6.254, 4.102, 10.176], [0.888, 8.255, 5.741], [6.811, 3.658, 6.172], [9.46, 4.72, 11.123], [4.595, 9.613, 10.557], [4.859, 0.7, 7.127], [10.491, 4.285, 9.047], [3.405, 7.381, 11.734], [6.414, 3.174, 12.607], [3.263, 0.778, 7.561], [5.779, 3.17, 8.966], [3.267, 4.821, 10.746], [3.914, 7.117, 8.607], [10.159, 9.804, 7.445], [6.296, 1.533, 12.542], [6.037, 6.415, 6.622], [4.265, 3.652, 8.588], [6.744, 2.737, 19.481], [5.772, 1.607, 9.451], [1.543, 3.794, 9.024], [3.75, 5.793, 11.946], [0.844, 1.93, 6.287], [7.196, 6.24, 7.78], [6.655, 10.052, 5.43], [10.175, 5.834, 5.301], [10.346, 4.254, 12.424], [10.351, 5.614, 10.077], [2.39, 1.992, 6.85], [1.942, 9.548, 11.311], [4.607, 0.748, 10.236], [7.415, 8.677, 5.824], [10.118, 1.567, 11.967], [9.438, 3.458, 10.047], [3.329, 0.924, 9.21], [9.21, 0.554, 7.956], [8.287, 7.394, 8.199], [10.186, 2.732, 13.086], [6.299, 2.237, 5.566], [8.869, 8.301, 5.179], [3.144, 8.697, 10.736], [10.222, 1.77, 7.487], [1.038, 6.691, 14.772], [7.505, 0.871, 11.648], [6.525, 4.478, 11.69], [7.6, 8.695, 7.466], [9.122, 0.482, 9.604], [2.43, 9.941, 7.091], [8.306, 3.584, 15.254], [5.117, 0.856, 17.85], [2.68, 9.489, 14.052], [7.388, 7.953, 18.361], [6.246, 8.998, 23.809], [4.719, 9.449, 14.586], [4.444, 5.702, 17.962], [2.748, 9.0, 23.811], [0.421, 9.53, 15.231], [6.096, 9.801, 16.116], [2.08, 8.135, 15.573], [9.761, 5.383, 20.18], [4.492, 6.595, 21.807], [2.512, 7.897, 19.993], [2.759, 4.213, 16.032], [4.491, 2.597, 23.383], [9.744, 6.559, 23.768], [0.994, 9.319, 21.998], [2.744, 3.746, 23.821], [3.101, 9.702, 16.673], [6.242, 1.304, 23.754], [2.719, 5.399, 20.071], [2.745, 10.434, 22.278], [0.987, 1.349, 21.798], [6.246, 10.435, 22.281], [4.49, 1.344, 21.797], [4.232, 3.433, 19.2], [9.746, 10.439, 22.284], [9.746, 9.002, 23.816], [0.974, 5.237, 18.134], [4.495, 9.317, 21.992], [7.995, 1.348, 21.802], [4.496, 7.851, 23.388], [0.872, 1.344, 19.595], [8.087, 1.266, 19.66], [0.992, 2.597, 23.388], [2.771, 4.266, 18.039], [6.239, 3.746, 23.811], [0.922, 6.642, 19.606], [8.109, 6.578, 19.635], [6.212, 9.574, 18.112], [7.997, 7.851, 23.388], [6.326, 0.053, 20.124], [6.243, 5.186, 22.287], [2.743, 5.186, 22.294], [4.271, 6.749, 19.716], [4.064, 7.582, 15.31], [0.995, 7.853, 23.393], [9.742, 1.306, 23.759], [8.007, 0.141, 18.022], [0.916, 10.498, 18.111], [4.598, 8.534, 18.794], [9.744, 5.189, 22.294], [7.998, 6.597, 21.806], [2.635, 9.329, 18.54], [9.771, 0.172, 20.218], [6.14, 5.731, 20.085], [7.995, 4.071, 22.001], [7.999, 9.32, 21.996], [1.821, 2.497, 18.188], [2.745, 6.558, 23.764], [9.788, 7.779, 19.325], [2.74, 1.304, 23.749], [0.994, 4.072, 22.006], [6.248, 6.555, 23.759], [5.885, 1.523, 16.043], [7.885, 5.136, 18.205], [4.49, 4.068, 21.996], [7.993, 2.6, 23.388], [9.742, 3.748, 23.82], [6.001, 4.228, 18.406], [2.762, 0.35, 20.029], [0.99, 6.6, 21.81], [4.092, 1.159, 15.169], [9.699, 2.502, 19.16], [6.512, 7.928, 11.148], [5.348, 3.456, 16.673], [0.79, 9.549, 13.012], [2.053, 1.194, 15.88], [7.732, 2.423, 16.246], [1.43, 7.884, 17.616], [8.806, 2.77, 13.901], [1.367, 4.728, 14.545], [9.716, 4.153, 17.959], [7.196, 4.722, 14.962], [4.842, 1.295, 11.765], [4.935, 5.317, 15.131], [5.753, 8.694, 13.181], [9.756, 4.128, 15.891], [4.702, 1.544, 19.733], [9.486, 9.614, 11.995], [3.199, 5.219, 13.354], [9.648, 9.087, 17.387]]}, "structure_after_r2SCAN": {"cell_angstrom": [10.5, 10.5, 29.0], "elements": "Si O O Si O O Si O O O O O O O O O O O Si Si O Si O O O O Si Si O O Si O O Si Si O Si O Si Si O O O O Si Si O O O O O O O Si Si O O O Si Si Si O O Si O O O Si O O O Si O O O O Hf O O O O Hf O O O O Hf O O O O O O Hf O Hf O O Hf O O O O Hf Hf Hf Hf Hf O Hf Hf Hf Hf O Hf Hf Hf O Hf O O O O Hf O Hf O O O O O O O O O O Hf O O Hf O Hf O O O O Nd O In Nd O O O In In O O Nd O O In O O Nd", "tags": "00100110100011011001000010011011101100100111100001101101110010010111010111121121111211222212122221221222112121112122112211122111221212221122211211111111111111111111", "positions_angstrom": [[9.808, 4.388, 5.975], [6.827, 3.411, 7.769], [8.022, 5.284, 11.638], [0.954, 9.727, 6.422], [6.502, 7.398, 5.427], [4.981, 6.849, 9.78], [2.99, 4.512, 9.127], [2.878, 5.903, 8.331], [8.286, 7.657, 9.758], [0.759, 0.532, 5.437], [5.803, 4.938, 5.979], [9.678, 7.114, 7.43], [5.474, 5.764, 12.125], [6.495, 1.109, 13.917], [9.866, 4.404, 7.59], [2.942, 8.312, 9.107], [0.979, 2.742, 14.051], [4.779, 7.23, 7.264], [6.358, 0.833, 6.411], [9.065, 0.59, 11.219], [8.28, 4.0, 5.581], [10.03, 7.358, 5.867], [0.396, 3.266, 5.482], [7.738, 0.859, 7.309], [6.267, 4.152, 10.143], [0.888, 8.255, 5.741], [6.811, 3.658, 6.172], [9.483, 4.786, 11.096], [4.617, 9.649, 10.484], [4.859, 0.7, 7.127], [10.504, 4.293, 9.038], [3.372, 7.49, 11.654], [6.35, 3.305, 12.578], [3.263, 0.778, 7.561], [5.78, 3.194, 8.958], [3.266, 4.836, 10.696], [3.914, 7.117, 8.607], [10.159, 9.804, 7.445], [6.332, 1.662, 12.441], [6.037, 6.415, 6.622], [4.265, 3.652, 8.588], [7.074, 2.93, 19.1], [5.78, 1.631, 9.428], [1.542, 3.776, 9.004], [3.774, 5.91, 11.782], [0.844, 1.93, 6.287], [7.196, 6.24, 7.78], [6.655, 10.052, 5.43], [10.175, 5.834, 5.301], [10.359, 4.336, 12.416], [10.393, 5.647, 10.045], [2.39, 1.992, 6.85], [1.929, 9.657, 11.174], [4.615, 0.788, 10.209], [7.415, 8.677, 5.824], [10.096, 1.654, 11.994], [9.447, 3.498, 10.057], [3.323, 0.958, 9.206], [9.21, 0.554, 7.956], [8.287, 7.394, 8.199], [10.163, 2.818, 13.112], [6.299, 2.237, 5.566], [8.869, 8.301, 5.179], [3.132, 8.785, 10.643], [10.222, 1.77, 7.487], [1.04, 6.983, 14.31], [7.53, 1.069, 11.519], [6.538, 4.583, 11.637], [7.6, 8.695, 7.466], [9.152, 0.523, 9.591], [2.43, 9.941, 7.091], [8.336, 3.988, 15.13], [5.29, 0.96, 17.563], [2.692, 9.683, 13.851], [7.767, 8.186, 18.023], [6.557, 9.136, 23.418], [4.782, 9.599, 14.393], [4.808, 5.858, 17.506], [3.059, 9.139, 23.42], [0.527, 9.712, 15.132], [6.201, 9.897, 15.843], [2.166, 8.24, 15.312], [10.054, 5.495, 19.782], [4.804, 6.734, 21.416], [2.858, 8.004, 19.638], [2.853, 4.58, 15.68], [4.802, 2.736, 22.992], [10.055, 6.698, 23.377], [1.306, 9.458, 21.607], [3.055, 3.884, 23.429], [3.337, 9.781, 16.341], [6.553, 1.443, 23.363], [3.044, 5.51, 19.677], [3.056, 10.573, 21.886], [1.298, 1.488, 21.407], [6.558, 10.574, 21.89], [4.801, 1.483, 21.406], [4.653, 3.675, 18.851], [10.057, 10.578, 21.893], [10.057, 9.141, 23.424], [1.325, 5.345, 17.79], [4.806, 9.456, 21.601], [8.306, 1.487, 21.41], [4.807, 7.99, 22.996], [1.193, 1.498, 19.22], [8.391, 1.454, 19.266], [1.303, 2.736, 22.997], [3.147, 4.361, 17.634], [6.55, 3.884, 23.42], [1.262, 6.782, 19.216], [8.409, 6.75, 19.278], [6.5, 9.727, 17.781], [8.308, 7.99, 22.997], [6.649, 0.229, 19.748], [6.554, 5.324, 21.896], [3.054, 5.325, 21.902], [4.621, 6.816, 19.302], [4.106, 7.694, 14.991], [1.306, 7.992, 23.002], [10.054, 1.445, 23.367], [8.254, 0.389, 17.587], [1.236, 10.656, 17.762], [4.925, 8.636, 18.446], [10.056, 5.328, 21.903], [8.309, 6.736, 21.415], [2.972, 9.456, 18.228], [10.066, 0.31, 19.801], [6.471, 5.858, 19.686], [8.306, 4.21, 21.61], [8.31, 9.459, 21.604], [2.196, 2.597, 17.809], [3.056, 6.697, 23.373], [10.109, 7.919, 19.08], [3.052, 1.442, 23.358], [1.305, 4.211, 21.615], [6.559, 6.694, 23.367], [5.903, 1.716, 15.775], [8.203, 5.393, 17.813], [4.801, 4.207, 21.604], [8.304, 2.738, 22.997], [10.053, 3.887, 23.429], [6.404, 4.323, 17.841], [3.064, 0.489, 19.679], [1.302, 6.739, 21.419], [4.2, 1.253, 14.895], [10.033, 2.642, 18.752], [6.48, 7.97, 11.063], [5.183, 3.559, 16.323], [0.778, 9.547, 12.873], [2.094, 1.172, 15.586], [7.667, 3.06, 16.333], [1.659, 8.012, 17.354], [8.767, 2.937, 13.917], [1.344, 4.959, 14.311], [10.015, 4.377, 17.685], [7.222, 5.076, 14.758], [4.86, 1.336, 11.739], [4.909, 5.524, 14.84], [5.854, 8.882, 12.995], [9.835, 4.534, 15.608], [5.014, 1.782, 19.39], [9.44, 9.704, 11.966], [3.208, 5.343, 13.181], [9.903, 9.289, 17.24]]}, "notes_on_the_results": {"known_limit": "Where our DFT code holds a lanthanide's 4f shell in the core, it uses pslibrary's PAW files with an added f projector. That projector was set by agreement with VASP, so a repeat in VASP isn't wholly independent. "}, "run_times": ["melt and quench of 2 cells with the learned potential PET-MAD, 64 runs (164 atoms): 2,757 to 4,960 s each on 4 vCPUs (AMD EPYC, Intel Xeon).", "r²SCAN relaxation in our DFT code, 127 runs (164 atoms): 118 to 1,465 s each on 16 vCPUs (AMD EPYC, Intel Xeon).", "HSE06 single point in our DFT code, 4 runs (164 atoms): 840 to 1,235 s each on 16 vCPUs (Intel Xeon)."]}